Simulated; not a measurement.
{"formula": "Sr3MnFeO7", "space_group": "I4mm", "property": "band gap and magnetic moments under pressure", "method": {"name": "r²SCAN+U (U = 1.7 eV on Mn and 2.5 eV on Fe), from cells of slightly less and more volume with the shape and atoms relaxed, at 0 K", "program": "dft", "known_error": "In our tests of r²SCAN on nine mostly stiff crystals without moments, the gap's dE/d ln V was on average 1.0 eV from the measured one and its dE/dP 7 meV per GPa, though a soft crystal's error per GPa can be many times that, and those tests say nothing of a magnet's slopes."}, "notes": ["The remaining notes are on the crystal's structure and ground state.", "In our tests on oxides, the gap in r²SCAN with a U missed measured ones by 0.5 eV on average, and was about as often too wide as too narrow.", "r²SCAN+U can choose the wrong magnetic order, or give one to a crystal that really has none."], "caution": "The crystal's structure or ground state is in some doubt; see the notes after the results.", "values": {"gap_slope_with_pressure_meV_per_GPa": null, "gap_slope_with_log_volume_eV": null, "least_direct_gap_slope_with_log_volume_eV": null, "log_moment_slope_with_log_volume": 0.32, "hydrostatic_bulk_modulus_GPa": 144}, "structure": {"cell": {"a": 3.823, "c": 20.119}, "sites": [["Sr", "2a", 0, 0, 0], ["Sr", "2a", 0, 0, 0.1827], ["Sr", "2a", 0, 0, 0.3665], ["Mn", "2a", 0, 0, 0.586], ["Fe", "2a", 0, 0, 0.7792], ["O", "2a", 0, 0, 0.4915], ["O", "2a", 0, 0, 0.6823], ["O", "2a", 0, 0, 0.8759], ["O", "4b", 0, 0.5, 0.0873], ["O", "4b", 0, 0.5, 0.2788]], "relaxed_in": "r²SCAN+U (U = 1.7 eV on Mn and 2.5 eV on Fe)", "starting_structure": "a calculated one from the Materials Project"}, "ground_state": {"method": "r²SCAN+U", "program": "dft", "energy_above_hull_meV_per_atom": 12, "band_gap_eV": 0.23, "magnetic_order": "ferrimagnetic"}, "notes_on_the_results": {"notes": ["With 1% less and more volume (steps of 0.01 in ln V), and the shape and atoms relaxed, in the same magnetic order, the pressure changes by +1.48 and −1.41 GPa, which is a bulk modulus of 144 GPa. Each 1% of volume changes a by 0.33% and c by 0.35%.", "With no strain, the r²SCAN+U gap comes out at 0.14 eV when the crystal is relaxed again, and not 0.23, so no slope is given. From the squeezed cell to the stretched one, the conduction bands begin 0.135, 0.140 and 0.138 eV above the top of the valence bands.", "The integral of the spin density's size, which is 0.62 μB per atom, changes by −0.32% when squeezed and by +0.33% when stretched, so d ln m/d ln V is 0.32. The net moment doesn't change.", "The remaining notes are on the crystal's structure and ground state.", "In its magnetic order, a distortion shifts atoms by up to 0.03 Å, which is averaged out in the structure that is given."]}, "run_times": {"this_property": ["r²SCAN+U relaxation in a fixed cell, 7 runs (48 atoms, 75 k-points, spin-polarised): from 1.9 min (1 step) to 6.1 min (6 steps) on 16 vCPUs (AMD EPYC), summing to 29 min.", "r²SCAN+U single point, 3 runs (24 atoms, 140 k-points, spin-polarised): 41 to 58 s each on 16 vCPUs (AMD EPYC), summing to 2.3 min.", "r²SCAN+U single point with band energies, 3 runs (24 atoms, 140 k-points, bands at 149 k-points, spin-polarised): 91 to 94 s each on 16 vCPUs (AMD EPYC), summing to 4.6 min.", "Together these used 9.7 vCPU-hours."]}}